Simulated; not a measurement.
{"formula": "LiAl(SeO4)2", "space_group": "C2/m", "property": "relaxed structure and formation energy", "method": {"name": "r²SCAN", "program": "dft", "known_error": "On oxides and halides in our tests, it missed measured formation enthalpies by 0.07 eV per atom and volumes by 1% on average. Its competing phases and elements may have used any of our builds. Put on one zero, their energies agreed within 0.13 meV per atom in nine of ten, but about one magnetic run in fifty ended in another state."}, "notes": ["The hull is built from a list of measured and predicted phases of these elements, in the same method. Most of those were relaxed by a learned potential and then loosely by DFT, which in a few left the potential's cell as it was.", "A label such as O1 counts that element's sites, in the structure's order.", "Through its 6 O, Li shares edges with 2 Al, and corners with 6 Se. Through its 6 O, Al shares edges with 2 Li, and corners with 6 Se. Through its 4 O, Se shares corners with 3 Li and 3 Al.", "The formation energy is relative to bcc Li, fcc Al, trigonal Se and O₂ molecules.", "Our list of phases has no other structure of this formula, so none was compared.", "The gap in r²SCAN is typically 20 to 30% too narrow, by our tests."], "values": {"formation_energy_eV_per_atom": -1.454, "energy_above_hull_meV_per_atom": 10, "cohesive_energy_eV_per_atom": 4.2, "band_gap_eV": 3.89, "gap_is_direct": false, "least_direct_gap_eV": 4.01, "density_g_per_cm3": 3.83, "volume_Å3_per_atom": 11.56, "magnetic_order": "none", "dimensions_of_bonding": 3, "is_polar": false, "nearest_neighbours_Å": {"Se–O": 1.6, "Al–O": 1.85, "Li–O": 1.98}, "neighbours": {"Li": "6 O (2 at 1.98 and 4 at 2.31 Å, the nearest two 180° apart) [LiO₆ octahedron, uneven bonds, angles 70 to 110°]", "Al": "6 O (2 at 1.85 and 4 at 1.93 Å) [AlO₆ octahedron, angles 87 to 93°]", "Se": "4 O (1 at 1.60, 1 at 1.64 and 2 at 1.67 Å) [SeO₄ tetrahedron, angles 106 to 115°]", "O1": "1 Se at 1.64 Å and 1 Al at 1.85 Å (Se–O–Al 134°)", "O2": "1 Se at 1.60 Å and 1 Li at 1.98 Å", "O3": "1 Se at 1.67 Å, 1 Al at 1.93 Å (Se–O–Al 131°) and 1 Li at 2.31 Å"}, "shortest_distances_of_other_pairs_Å": {"Li–Al": 3.26}, "lowest_mixture_of_other_formulas": [{"formula": "Al2(SeO4)3", "space_group": "R-3", "share_of_atoms": 0.708, "formation_energy_eV_per_atom": -1.421, "structure_is_from": "the Materials Project"}, {"formula": "Li2SeO4", "space_group": "R-3", "share_of_atoms": 0.292, "formation_energy_eV_per_atom": -1.569, "structure_is_from": "the Materials Project"}], "energy_above_that_mixture_meV_per_atom": 10}, "structure": {"cell": {"a": 8.01, "b": 5.315, "c": 6.523, "beta": 92.52}, "sites": [["Li", "2a", 0, 0, 0], ["Al", "2c", 0, 0, 0.5], ["Se", "4i", 0.3464, 0, 0.2666], ["O", "4i", 0.2287, 0, 0.467], ["O", "4i", 0.2461, 0, 0.049], ["O", "8j", 0.0291, 0.249, 0.7142]], "relaxed_in": "r²SCAN", "before_relaxation": {"source": "a calculated one, made by putting other elements into a structure from the Materials Project or the Crystallography Open Database and relaxing it with the learned potential PET-OMat", "space_group": "C2/m", "cell": {"a": 8.2, "b": 5.372, "c": 6.85, "beta": 94.26}, "sites": [["Li", "2a", 0, 0, 0], ["Al", "2c", 0, 0, 0.5], ["Se", "4i", 0.3393, 0, 0.2758], ["O", "4i", 0.2253, 0, 0.4688], ["O", "4i", 0.2352, 0, 0.0639], ["O", "8j", 0.0353, 0.2485, 0.7065]]}}, "notes_on_the_results": {"notes": ["DFT reaches this structure both by itself and after a learned potential has taken the relaxation's first steps. No distortion of lower symmetry was looked for, except any that an order of spins or orbitals brings, so the crystal may be unstable against one.", "No moments survive from a start with parallel spins.", "The band gap is indirect, from the zone-boundary point k = (1, 0, 0) to Γ. The least direct gap lies at Γ. Here k is in the reciprocal axes of the conventional cell."]}, "run_times": {"relaxation_and_ground_state": ["The learned potential PET-MAD, first guess at the structure, which DFT may not use (12 atoms): 13 s on 4 vCPUs (AMD EPYC).", "r²SCAN single point, 3 runs (12 atoms): from 9 s (75 k-points, spin-polarised) to 10 s (288 k-points) on 4 vCPUs, summing to 28 s.", "r²SCAN relaxation, 2 runs (12 atoms): 7 s (75 k-points, 6 steps) and 16 s (48 k-points, 7 steps) on 4 vCPUs.", "r²SCAN single point with band energies (12 atoms, 75 k-points, bands at 149 k-points): 4 s on 16 vCPUs (AMD EPYC).", "r²SCAN single point with band energies (12 atoms, 75 k-points, bands at 21 k-points): 10 s on 4 vCPUs (AMD EPYC).", "Together these used 6.0 vCPU-minutes."]}}